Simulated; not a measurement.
{"formula": "C10H10CuN2O6P2", "space_group": "P-1", "property": "Bader charges", "method": {"name": "r²SCAN+rVV10, with Bader's analysis of the density", "program": "our DFT code", "known_error": "In our tests on over 100 crystals, our DFT code's and VASP's mean charges of an element differed by 0.01 e in the median, and by about 0.3 e at most, in perchlorates, where our DFT code's match a calculation with all the electrons."}, "notes": ["Sites are numbered by element in the order of the structure's list, and are given only where an element's atoms differ by 0.05 e or more.", "A Bader charge is not an oxidation state: in a salt it's usually smaller, and in an alloy it also counts how the atoms share the space.", "Our own script averages the atoms' charges, and gives any maximum of the density on a bond between two like atoms of a non-metal or metalloid to those atoms.", "The remaining notes are on the crystal's structure and ground state.", "r²SCAN binds monovalent Cu in oxides too weakly against divalent Cu and the metal, by about 0.1 eV for each Cu atom in our test against measurement. So it makes Cu₂O unstable against CuO and Cu, though the real one is stable.", "Without a U, the gap in r²SCAN+rVV10 of a compound with moments on an open d shell can be several times too narrow.", "r²SCAN+rVV10 can choose the wrong magnetic order, or give one to a crystal that really has none."], "caution": "The crystal's structure or ground state is in some doubt; see the notes after the results.", "structure": {"cell": {"a": 8.279, "b": 8.699, "c": 10.471, "alpha": 66.65, "beta": 69.83, "gamma": 70.95}, "sites": [["N", "2i", 0.1505, 0.1509, 0.0945], ["N", "2i", 0.1588, 0.5331, 0.1627], ["H", "2i", 0.1121, 0.2108, 0.475], ["H", "2i", 0.1518, 0.7664, 0.3522], ["H", "2i", 0.2208, 0.3049, 0.6823], ["H", "2i", 0.2347, 0.8658, 0.6332], ["H", "2i", 0.351, 0.2798, -0.0046], ["H", "2i", 0.3792, 0.6289, 0.0419], ["H", "2i", 0.4276, 0.2079, 0.4319], ["H", "2i", 0.453, 0.7929, 0.3238], ["H", "2i", 0.4335, 0.5791, 0.7896], ["H", "2i", 0.4432, 0.9441, 0.8606], ["Cu", "2i", 0.0064, 0.6862, 0.031], ["C", "2i", 0.0818, 0.421, 0.2827], ["C", "2i", 0.0935, 0.0098, 0.1917], ["C", "2i", 0.1751, 0.3027, 0.3815], ["C", "2i", 0.1999, 0.8789, 0.2752], ["C", "2i", 0.3133, 0.1648, 0.0772], ["C", "2i", 0.3278, 0.5336, 0.1395], ["C", "2i", 0.3517, 0.3009, 0.3568], ["C", "2i", 0.3685, 0.8939, 0.2589], ["C", "2i", 0.4258, 0.0392, 0.1579], ["C", "2i", 0.429, 0.4187, 0.2342], ["P", "2i", 0.1306, 0.989, 0.7975], ["P", "2i", 0.1494, 0.5544, 0.7035], ["O", "2i", 0.1419, 0.1551, 0.8024], ["O", "2i", 0.155, 0.4765, 0.8616], ["O", "2i", 0.1795, 0.8291, 0.9194], ["O", "2i", 0.209, 0.7176, 0.6155], ["O", "2i", 0.2448, 0.9722, 0.6474], ["O", "2i", 0.2537, 0.4192, 0.6223]], "relaxed_in": "r²SCAN+rVV10", "starting_structure": "a measured one from the Crystallography Open Database"}, "values": {"mean_charges_e": {"N": -1.32, "H": 0.22, "Cu": 1.21, "C": 0.08, "P": 3.69, "O": -1.49}, "charges_of_unlike_sites_e": {"H1": 0.1, "H2": 0.09, "H3": 0.66, "H4": 0.68, "H5": 0.11, "H6": 0.11, "H7": 0.11, "H8": 0.11, "H9": 0.11, "H10": 0.11, "C1": -0.1, "C2": -0.09, "C3": 0.0, "C4": 0.0, "C5": 0.52, "C6": 0.51, "C7": 0.0, "C8": -0.01, "C9": -0.01, "C10": -0.01, "O1": -1.53, "O2": -1.48, "O3": -1.48, "O4": -1.53, "O5": -1.48, "O6": -1.46}, "mean_basin_volumes_Å3": {"N": 12.4, "H": 5.2, "Cu": 10.0, "C": 11.1, "P": 3.4, "O": 17.4}}, "ground_state": {"method": "r²SCAN+rVV10", "program": "our DFT code", "energy_above_hull_meV_per_atom": 215, "magnetic_order": "ferromagnetic", "kind_of_order_is_decided_in_this_method": false}, "notes_on_the_results": {"notes": ["The basins leave out 2% of the cell, where the density is under 0.001 electrons per bohr³.", "The remaining notes are on the crystal's structure and ground state.", "The magnetic order is undecided, since the lowest states are too close to rank with confidence.", "The gap depends on the order: in r²SCAN+rVV10 and on the same k-points, another state, with opposed spins and no net moment, has a gap that is 0.07 eV wider."]}, "run_times": {"this_property": ["Our DFT code, r²SCAN+rVV10 single point with Bader charges (62 atoms, 96 k-points, spin-polarised): 2.1 min on 16 vCPUs (AMD EPYC)."]}}